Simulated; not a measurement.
{"formula": "Zr2FeCu", "space_group": "P4/mmm", "property": "electric field gradients and quadrupole couplings", "method": {"name": "r²SCAN", "program": "dft", "known_error": "In our tests on 74 crystals, none a known magnet or with a U, 83 quadrupole couplings lay typically 10% from the measured ones, but small ones can be far off, and in four salts with nearly degenerate d orbitals Fe's Mössbauer splittings were mostly 1.6 to 3 times too large."}, "notes": ["The gradients are for atoms at rest. Vzz is the tensor's principal value of largest size. A coupling is the size of eQVzz/h, for the isotope's tabulated quadrupole moment Q (Stone, IAEA, INDC(NDS)-0833, 2021).", "The gradients are those of the magnetic state, whose order, uneven filling of the orbitals or slight distortion can give a site a gradient or an asymmetry that the structure's symmetry forbids. Where it makes a site's atoms differ, the largest is given. An NQR line leaves out the hyperfine field of that order, which would split it.", "The remaining notes are on the crystal's structure and ground state.", "r²SCAN puts the magnetic metals Cr, Fe and Co too low in energy beside many of their compounds, so one that has been made can seem unstable, most of all where that element is among its competing phases.", "r²SCAN can give a metal moments that are too large, or that the real one lacks, and can choose the wrong order."], "caution": "Some of these results are doubtful; see the notes after them.", "values": {"sites": {"Zr": {"Vzz_1e21_V_per_m2": 1.11, "asymmetry": 0.0, "isotope": "91Zr", "quadrupole_coupling_size_MHz": 4.72, "highest_NQR_line_MHz": 1.42}, "Fe": {"Vzz_1e21_V_per_m2": 0.86, "asymmetry": 0.0}, "Cu": {"Vzz_1e21_V_per_m2": -0.49, "asymmetry": 0.0, "Vzz_axis": "along c", "isotope": "63Cu", "quadrupole_coupling_size_MHz": 2.61, "highest_NQR_line_MHz": 1.31}}}, "structure": {"cell": {"a": 3.247, "c": 6.443}, "sites": [["Zr", "2g", 0, 0, 0.2418], ["Fe", "1c", 0.5, 0.5, 0], ["Cu", "1d", 0.5, 0.5, 0.5]], "relaxed_in": "r²SCAN", "starting_structure": "a calculated one from the Alexandria database"}, "ground_state": {"method": "r²SCAN", "program": "dft", "energy_above_hull_meV_per_atom": 72, "magnetic_order": "antiferromagnetic"}, "notes_on_the_results": {"notes": ["By Löwdin's projections, Cu's d orbitals hold 9.65 electrons, and dxy + dx²−y² − (dxz + dyz)/2 − dz² is 0.00, with z along the axis of Vzz. These counts move charge from anions to cations, so they compare only between sites with like neighbours, and to about 0.03 electron. A positive imbalance makes Vzz more positive, but uneven p orbitals, which aren't counted, often outweigh it.", "At Zr and Fe, a coarser mesh of k-points may change the gradient by up to a quarter, or by 0.04 × 10²¹ V/m² where it is small."]}, "run_times": {"this_property": ["r²SCAN single point with electric field gradients, 2 runs (8 atoms, spin-polarised): 27 s (1,350 k-points) and 42 s (2,888 k-points) on 16 vCPUs (AMD EPYC).", "r²SCAN single point (8 atoms, 1,600 k-points, spin-polarised): 45 s on 16 vCPUs (AMD EPYC).", "Together these used 30 vCPU-minutes."]}}